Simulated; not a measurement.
{"formula": "BN", "space_group": "F-43m", "property": "the optical frequencies, with the atoms that move in each", "method": {"name": "lattice dynamics at Γ, starting from the crystal as relaxed in optB88-vdW", "program": "VASP 6.6.1", "run_in": "optB88-vdW", "as_run": ["VASP calculated the vibrations at Γ from displacements in optB88-vdW, for the relaxed crystal."], "in_general": "The harmonic frequencies at the zone centre of the primitive cell are calculated in the ground state's own method and magnetic order, for a metal or an insulator. They leave out the longitudinal shift, anharmonicity and the rest of the zone, so they can't show that a crystal is stable. Against 15 or more crystals' measurements, r²SCAN's and HSE06's highest frequency was typically 2 or 3% off, more if soft. Our DFT code gives the force constants, or VASP the forces on displaced atoms, from which our own scripts take them. The scripts impose the crystal's symmetry and the acoustic sum rule, and find the modes."}, "notes": ["VASP calculated the vibrations at Γ from displacements in optB88-vdW, for the relaxed crystal."], "values": {"lowest_optical_vibration_at_Γ_in_cm⁻¹": 1023, "highest_vibration_at_Γ_without_the_longitudinal_shift_in_cm⁻¹": 1023}, "structure": {"cell": {"a": 3.626}, "sites": [["B", "4a", 0, 0, 0], ["N", "4c", 0.25, 0.25, 0.25]], "relaxed_in": "optB88-vdW", "starting_structure": "a measured one from the Crystallography Open Database"}, "notes_on_the_results": {"notes": ["Optical vibrations at Γ in cm⁻¹: 1023 (×3). Its kinetic energy is 56% B and 44% N. In a polar crystal these are the transverse frequencies.", "Each element's frequency in cm⁻¹, if one of its atoms moved in every primitive cell, all in step, with the other atoms held, as a root mean square over sites and directions: B 769 and N 675. That leaves out the forces between an atom and its own copies, the nearest 2.6 Å away, so an atom that moved alone could be far faster. The root mean square of all the frequencies at Γ, with the three acoustic ones as zero, is 724 cm⁻¹."]}, "run_times": {"this_calculation": ["VASP, optB88-vdW forces in one displaced cell for Γ phonons, 2 runs (2 atoms, 9×9×9 k-mesh): 11 to 14 s each on 16 vCPUs (AMD EPYC)."]}}